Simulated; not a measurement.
{"reaction": "[BMe2(NEt2)]2 → 2 BMe2(NEt2)", "what": "Splitting the dimer of (diethylamino)dimethylborane, in the gas", "ligands": {"Me": "methyl", "NEt2": "diethylamido"}, "about": "Each species is calculated as one uncharged molecule in vacuum, in its lowest form found, whatever its form in a real solid, liquid or vapour. Molecules are chosen to fill series, and some have never been made.", "series": ["Splitting the dimer of MMe2(NEt2), in the gas", "Splitting the dimer of B(NEt2)Z2, in the gas", "Splitting the dimer of BMe2Z, in the gas"], "method": {"program": "The DFT code, in Gaussian basis sets, with all electrons and scalar relativity (X2C).", "structures": "Shapes, conformers and spins were searched with the learned potential OrbMol-v2. The lowest few of each spin were then relaxed in PBE0-D3(BJ), which also gave the harmonic vibrations. That used x2c-TZVPPall on C and H, and the energies' basis on other atoms.", "energies": "Single points on those structures, each with a search for lower electronic states, in x2c-TZVPPall (quadruple zeta from K on) with added diffuse functions, and with no counterpoise correction. Open shells are unrestricted, and so is a singlet where that lowers it. Each species has the spin that is lowest in ωB97M-V, which is the main method. ωB97M(2) is a double hybrid.", "CCSD(T)": "On restricted Hartree–Fock orbitals, in x2c-TZVPPall, plus MP2's change on going to x2c-QZVPPall with added diffuse functions. Hf to Hg instead have cc-pwCVTZ-PP and cc-pwCVQZ-PP, with core potentials. The valence is correlated, with any shells just under it, and the rest is frozen. It isn't extrapolated to a complete basis.", "thermal_terms": "An ideal gas at 1 bar, of rigid rotors with PBE0-D3(BJ)'s unscaled harmonic vibrations. The entropy of modes under about 100 cm⁻¹ is damped by Grimme's formula. Only one conformer counts, so entropies and free energies of floppy molecules are rough. All the methods share these terms, and the spin–orbit shift.", "charges_and_bond_orders": "Intrinsic charges and spin populations come from the DFT code's own form of intrinsic atomic orbitals, and bond orders are Wiberg–Mayer indices in similar orbitals.", "spin_orbit_coupling": "Only degenerate radicals' first-order lowering is counted, from their PBE0 orbitals, or for a free atom from the DFT code's built-in PBE atom."}, "check_against_measurements": "This reaction counts as unchecked, as the check had too few cases like it. On 20 measured enthalpies of splitting dimers (halides of Li, Na, K, Al, Ga, In, Sn and Fe, and Al2Me6), ωB97M-V is off by a mean of 5 kJ/mol (3.1%), and passes the marks that were set beforehand.", "check_of_the_search": "Of 139 random reactions that were searched again, with 2.5 times the effort and other random starts, 0 of 263 species and 2 of 32 saddles came out over 4 kJ/mol lower. The largest fall in a barrier was 41 kJ/mol (13%). The reaction enthalpies moved by a mean of 0.1 kJ/mol (0.04%). That leaves out 1 whose repeat hadn't ended.", "products_less_reactants": {"enthalpy_at_298_K_kJ_per_mol": {"ωB97M-V": 22.2, "PBE0-D3(BJ)": 14.8, "r²SCAN-D4": 5.1, "ωB97M(2)": 22.1, "CCSD(T)": 26.6}, "agreement": "The 5 values agree on its sign. They span 22 kJ/mol, or 97% of ωB97M-V's.", "its_parts_kJ_per_mol": {"ωB97M-V electronic energy": 34.8, "spin–orbit shift": 0.0, "PBE0-D3(BJ) zero-point energy": -22.5, "heating to 298 K": 9.9}, "PBE0-D3(BJ)_entropy_at_298_K_J_per_mol_K": 288, "ωB97M-V_Gibbs_energy_at_1_bar_kJ_per_mol": {"298 K": -64, "500 K": -117, "700 K": -167}, "D3(BJ)_dispersion's_part_of_PBE0's_value_kJ_per_mol": 54.1}, "ceilings_on_the_rate": {"method": "A rough ceiling, as no path was searched: the equilibrium constant, times the rate at which the two products would rejoin if every collision of hard spheres 5 Å across did so, and at most kT/h. A barrier to rejoining, a change of spin or the need to line up makes the real rate lower, perhaps by powers of ten. It's the forward rate alone, in the high-pressure limit, so a small molecule at a reactor's pressure can be far slower, and a surface far faster. The rates aren't checked against measurements, and an error of 10 kJ/mol changes one 8-fold at 300 °C. The methods share their entropies, whose error can be tenfold too, and isn't in the spread.", "200 °C": "In every method it's at the cap that kT/h sets, 10^13.0 per s, so the energies don't limit it.", "300 °C": "In every method it's at the cap that kT/h sets, 10^13.1 per s, so the energies don't limit it.", "400 °C": "In every method it's at the cap that kT/h sets, 10^13.1 per s, so the energies don't limit it."}, "species": [{"species": "[BMe2(NEt2)]2", "name": "(diethylamino)dimethylborane dimer", "formula": "C12H32B2N2", "spin": "singlet", "starts_relaxed": {"by the learned potential": 80, "by DFT, until clearly higher": 4}, "in_PBE0-D3(BJ)": {"bonds_to_the_centre": [{"ligand": "Me", "count": 4, "distances_Å": {"B–C": 1.612}, "bond_order": 0.97, "relaxed_force_constant_N_per_m": 310, "ligand's_intrinsic_charge_e": -0.18}, {"ligand": "NEt2", "count": 2, "binds": "bridging", "distances_Å": {"B–N": [1.636, 1.641]}, "sum_of_those_bonds'_orders": 1.46, "ligand's_intrinsic_charge_e": 0.11}], "angles_degrees": {"C–B–C": [109], "C–B–N": [112, 114, 117], "N–B–N": [92]}, "distance_between_the_centres_Å": 2.247, "bond_order_between_the_centres": 0.04, "centre's_charge_e": {"intrinsic": 0.25, "Bader": 2.01}, "dipole_moment_D": 0.83, "highest_filled_level_eV": -7.1, "orbital_gap_eV": 6.86, "zero_point_energy_kJ_per_mol": 1168.4, "entropy_at_298_K_J_per_mol_K": 566, "strongest_harmonic_infrared_bands_[cm⁻¹,km/mol]": [[1028, 265], [1038, 176], [1331, 104], [3066, 128], [3105, 166]], "atoms_Å": "B 0.000 0.000 0.000; C -1.200 -0.973 -0.464; H -1.775 -1.312 0.401; H -0.775 -1.877 -0.909; H -1.916 -0.575 -1.185; C 0.862 -0.746 1.140; H 1.117 -1.761 0.823; H 1.789 -0.268 1.465; H 0.243 -0.866 2.035; C -0.096 3.490 1.955; C 0.280 2.077 1.551; N -0.499 1.503 0.432; C -1.940 1.635 0.713; C -2.388 1.033 2.032; H -1.084 3.544 2.414; H -0.074 4.175 1.110; H 0.624 3.847 2.694; H 0.187 1.416 2.414; H 1.329 2.058 1.270; H -2.210 2.693 0.679; H -2.478 1.156 -0.098; H -2.083 -0.010 2.120; H -3.478 1.067 2.088; H -2.001 1.571 2.897; B -0.015 1.984 -1.055; C -1.263 2.155 -2.062; H -0.915 2.420 -3.064; H -1.877 2.997 -1.731; H -1.936 1.303 -2.175; C 0.898 3.311 -1.129; H 0.278 4.206 -1.032; H 1.713 3.402 -0.408; H 1.352 3.376 -2.123; C 3.106 -0.516 -1.193; C 2.282 0.750 -1.058; N 0.828 0.593 -1.281; C 0.595 -0.087 -2.568; C 1.243 0.581 -3.766; H 3.148 -0.880 -2.220; H 2.728 -1.318 -0.562; H 4.131 -0.302 -0.884; H 2.660 1.504 -1.750; H 2.423 1.159 -0.061; H 0.941 -1.120 -2.488; H -0.478 -0.134 -2.724; H 0.961 1.631 -3.840; H 0.909 0.081 -4.677; H 2.332 0.525 -3.745"}}, {"species": "BMe2(NEt2)", "name": "(diethylamino)dimethylborane", "formula": "C6H16BN", "spin": "singlet", "starts_relaxed": {"by the learned potential": 32, "by DFT, until clearly higher": 2}, "in_PBE0-D3(BJ)": {"bonds_to_the_centre": [{"ligand": "Me", "count": 2, "distances_Å": {"B–C": 1.583}, "bond_order": 1.0, "relaxed_force_constant_N_per_m": 347, "ligand's_intrinsic_charge_e": -0.16}, {"ligand": "NEt2", "count": 1, "distances_Å": {"B–N": 1.403}, "bond_order": 1.35, "relaxed_force_constant_N_per_m": 617, "ligand's_intrinsic_charge_e": 0.0}], "angles_degrees": {"C–B–C": [118], "C–B–N": [121]}, "centre's_charge_e": {"intrinsic": 0.31, "Bader": 2.05}, "dipole_moment_D": 1.31, "highest_filled_level_eV": -6.83, "orbital_gap_eV": 6.63, "zero_point_energy_kJ_per_mol": 573.0, "entropy_at_298_K_J_per_mol_K": 427, "strongest_harmonic_infrared_bands_[cm⁻¹,km/mol]": [[1342, 96], [1533, 157], [3048, 75], [3126, 130], [3132, 70]], "atoms_Å": "B 0.000 0.000 0.000; C -0.399 0.858 1.269; H -1.142 0.310 1.861; H 0.461 1.001 1.929; H -0.824 1.840 1.057; C 1.173 -1.051 0.152; H 1.146 -1.894 -0.540; H 1.203 -1.454 1.168; H 2.136 -0.546 0.005; C -1.178 -1.826 -2.609; C -0.333 -0.577 -2.425; N -0.670 0.166 -1.222; C -1.771 1.097 -1.406; C -1.327 2.443 -1.953; H -1.015 -2.520 -1.783; H -2.242 -1.584 -2.637; H -0.925 -2.334 -3.541; H 0.723 -0.844 -2.395; H -0.455 0.082 -3.291; H -2.504 0.646 -2.084; H -2.285 1.235 -0.455; H -0.805 2.331 -2.905; H -0.645 2.931 -1.254; H -2.183 3.100 -2.115"}}], "notes_on_the_results": {"remarks": ["The dimer is bridged by 2 NEt2."]}, "run_times": ["search over shapes, conformers and spins, with the learned potential OrbMol-v2, 2 runs (24 to 48 atoms): 123 to 1,029 s each on 4 vCPUs (AMD EPYC).", "PBE0-D3(BJ) relaxations and vibrations, in the DFT code (48 atoms): 701 s on 16 vCPUs (AMD EPYC).", "single points in four functionals, with PBE0's charges and bond orders, in the DFT code (48 atoms): 379 s on 16 vCPUs (AMD EPYC).", "PBE0-D3(BJ) relaxations and vibrations, in the DFT code (24 atoms): 97 s on 8 vCPUs (AMD EPYC).", "single points in four functionals, with PBE0's charges and bond orders, in the DFT code (24 atoms): 122 s on 8 vCPUs (AMD EPYC).", "CCSD(T) in a triple-zeta basis, and MP2 in a quadruple-zeta one, in the DFT code (48 atoms): 203 s on one H200.", "CCSD(T) in a triple-zeta basis, and MP2 in a quadruple-zeta one, in the DFT code (24 atoms): 284 s on 32 vCPUs (AMD EPYC)."]}